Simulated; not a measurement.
{"formula": "C17H16N2", "space_group": "P-1", "property": "point defect", "of": {"defect": "C vacancy", "site": ["C", "2i", 0.1475, 0.848, 0.6713]}, "method": {"name": "HSE06 supercell at one k-point, with the atoms held where r²SCAN+rVV10 left them after a search in PBEsol, and corrected for its size", "program": "VASP 6.6.1, with our DFT code for the band gap and the permittivities, and pydefect 0.10.1 for the correction"}, "notes": ["Only the nearest neighbours are listed, so longer bonds may be left out.", "The remaining notes are on the crystal's structure and ground state.", "In a crystal of molecules, the gap in r²SCAN+rVV10 was typically 35 to 45% narrower than by G₀W₀ in our tests."], "caution": "Some of these results are doubtful; see the notes after them.", "values": {"host_band_gap_eV": 3.58, "stable_charges": [0, -1], "transition_levels": [{"charges": "0/-1", "above_valence_band_eV": 3.41, "below_conduction_band_eV": 0.17}]}, "structure": {"cell": {"a": 7.842, "b": 8.358, "c": 9.931, "alpha": 82.32, "beta": 89.11, "gamma": 79.53}, "sites": [["C", "2i", 0.0334, 0.3086, 0.4294], ["C", "2i", 0.0175, 0.754, 0.6836], ["C", "2i", 0.0449, 0.7225, 0.4459], ["C", "2i", 0.1475, 0.848, 0.6713], ["C", "2i", 0.1803, 0.2139, 0.9666], ["C", "2i", 0.1766, 0.8158, 0.4332], ["C", "2i", 0.1972, 0.3761, 0.9703], ["C", "2i", 0.2272, 0.8778, 0.5472], ["C", "2i", 0.2529, 0.9122, 0.0635], ["C", "2i", 0.2574, 0.8536, 0.3002], ["C", "2i", 0.2729, 0.0882, 0.0575], ["C", "2i", 0.3091, 0.4137, 0.0644], ["C", "2i", 0.3867, 0.1259, 0.152], ["C", "2i", 0.4061, 0.289, 0.1527], ["C", "2i", 0.4272, 0.2543, 0.6216], ["C", "2i", 0.4419, 0.8776, 0.3005], ["C", "2i", 0.4367, 0.4236, 0.6601], ["H", "2i", 0.0059, 0.6752, 0.357], ["H", "2i", 0.0454, 0.269, 0.2197], ["H", "2i", 0.0929, 0.1842, 0.8936], ["H", "2i", 0.1351, 0.3816, 0.42], ["H", "2i", 0.1238, 0.4732, 0.8994], ["H", "2i", 0.1869, 0.9009, 0.7569], ["H", "2i", 0.1715, 0.8971, 0.9796], ["H", "2i", 0.3268, 0.9532, 0.5389], ["H", "2i", 0.3223, 0.5402, 0.0673], ["H", "2i", 0.2998, 0.2226, 0.6435], ["H", "2i", 0.3355, 0.5173, 0.6078], ["H", "2i", 0.3805, 0.8334, 0.0564], ["H", "2i", 0.4188, 0.4244, 0.7693], ["H", "2i", 0.4379, 0.542, 0.3667], ["H", "2i", 0.4488, 0.2552, 0.5122], ["H", "2i", 0.4976, 0.3145, 0.2241], ["N", "2i", 0.1676, 0.8679, 0.1912], ["N", "2i", 0.4936, 0.0045, 0.2375]], "relaxed_in": "r²SCAN+rVV10", "starting_structure": "a measured one from the Crystallography Open Database"}, "ground_state": {"method": "r²SCAN+rVV10", "program": "our DFT code", "energy_above_hull_meV_per_atom": 181, "magnetic_order": "none"}, "notes_on_the_results": {"notes": ["Charges from +2 to −2 were calculated, in a supercell of 140 atoms whose images lie 10.4 Å apart. There, at one mean-value k-point, away from Γ, VASP relaxed ten defect structures with PBEsol, and then, with r²SCAN+rVV10, the best at each charge that the defect held. A relaxation stops, often at its first step in the second functional, once it is predicted to gain under 4 meV more in the first or 8 meV in the second, and that gain is counted. One that runs out of steps may have up to 50 meV left. The size correction (after Kumagai and Oba) uses a static permittivity of 2.7 to 3.6 by axis. Of two sites it is on the one that is lowest at a charge of 0, by 0.21 eV in PBEsol. Its other charges were started only there, and on another site its levels may differ. Of the 17 sites that C has, only three were calculated.", "VASP then ran HSE06 on two of the defect's structures and on the perfect cell, with the atoms held. Those are the states that were stable in r²SCAN or might become so, and the hybrid hasn't tested any other charge. The valence-band top is the perfect cell's highest level, moved by r²SCAN's step from its k-point to the true top, and the gap of 3.6 eV is HSE06's by our DFT code.", "As the Fermi level rises through the gap, the defect's charge goes from 0 to −1. (0/−1) lies 3.41 eV above the valence-band top and 0.17 eV below the conduction-band bottom. No positive state was found to be stable in the gap.", "Counting from the valence-band top, the study from r²SCAN+rVV10's energies, in the same gap, has (0/−1) at 3.25 eV.", "At a charge of 0, one H atom nearby moves 2.0 Å, into the empty site, and then has 1 C at 1.10 Å, while 2 other H atoms move 1.0 to 1.1 Å, and 3 atoms have between them formed 1 C–H bond of 1.10 Å and 1 C–C bond of 1.50 Å. At a charge of −1, with one unpaired electron and 54% of the atoms' spin on one C and two N, one H atom nearby moves 1.7 Å, and then has 1 N at 1.03 Å, while 2 other H atoms move 1.0 to 1.6 Å, and 4 atoms have between them formed 1 H–N bond of 1.03 Å and 1 C–C bond of 1.40 Å.", "It didn't settle on every site, so a lower one may have been missed.", "HSE06 often makes so wide a gap too narrow, by a few tenths of an eV or, in the widest, by over 2 eV, so levels may lie further from one edge or both than is given, and one just inside the true gap may be missed.", "The remaining notes are on the crystal's structure and ground state.", "Its volume ends 7% smaller than in the measured structure from which it began. The calculation leaves out thermal and zero-point expansion."], "on_the_method": {"known_error": "This sort of defect wasn't checked systematically, but donors' levels deeper than 0.1 eV were 0.3 eV from measured ones on average, and anion vacancies' 0.5 eV."}}, "run_times": {"this_property": ["Our DFT code, r²SCAN single point, 2 runs (70 atoms): 6 s (18 k-points) and 14 s (64 k-points) on 16 vCPUs (AMD EPYC).", "Our DFT code, r²SCAN single point with band energies, 3 runs (70 atoms): from 12 s (18 k-points, bands at 44 k-points) to 29 s (40 k-points, bands at 4 k-points) on 16 vCPUs, summing to 58 s.", "Our DFT code, HSE06 single point with band energies (70 atoms, 18 k-points, bands at 2 k-points): 5.7 min on 32 vCPUs (Intel Xeon).", "Our DFT code, r²SCAN DFPT Γ-point phonons, permittivity and Born charges with their ground state (70 atoms, 32 k-points, further k-points of its own for the field's response): 5.3 min on 16 vCPUs (Intel Xeon).", "pydefect, finite-size charge corrections, 11 runs: 2 s each on 4 vCPUs, summing to 22 s.", "Its runs, timed or not, include those on the perfect crystal, and the semilocal search for the defect's structures."]}}